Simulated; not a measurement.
{"material": "amorphous SiO₂/largely crystalline HfO₂ with an oxide layer of 50% Pb and 50% Sr", "family": "dipole layers between amorphous silica and largely crystalline hafnia", "design": {"dopant": "Sr", "codopant": "Pb", "share": 50}, "added_cations_1e14_per_cm2": {"Pb": 3.63, "Sr": 3.63}, "method": "Learned potentials made this structure. NEP89 quenched the two films, and PET-MAD relaxed them, and then, with every mass set to 25 u, melted the middle of the stack at 5000 K, held it at 3200 K for 4.5 ps, cooled it to 1400 K in 9 ps and then to 100 K, and relaxed it. r²SCAN at 500 eV (PAW, Γ point, dipole correction) then relaxed it for up to 12 steps, towards 0.12 eV/Å. Atoms tagged 0 stayed where the potentials put them, and those tagged 2 moved as one body. The undoped stacks' and crystalline oxides' values were calculated beforehand in the DFT code, with the same PAW files. A threshold shift is the vacuum step of a blank, which is the same stack with a layer of HfO₂, less this stack's.", "check_against_measurements": "This method missed its check: for six elements, differences between mean shifts were 0.32 V off, where 0.25 was allowed and predicting no change gives 0.44. That supports a large change's direction, and not its size. The other quantities are unchecked. No measured shift was compared for Pb. Measured with Sr alone, in other stacks: the most negative of five caps of unknown dose (Kirsch et al., Applied Physics Letters, 2008), whose shifts were 0.25 to 0.6 V in size (Sivasubramani et al., VLSI Symposium 2007).", "limits": "There is no silicon channel, gate metal or fixed charge, and the layer was put at the interface by hand. The potentials have no explicit long-range electrostatics. PET-MAD's energies favour large dipoles more than r²SCAN's do, so it probably exaggerates differences between layers. The slab's free faces can set its gap. The melt's height is fixed by an assumed volume for each oxide, which the added thickness mostly repeats.", "note": "This is one small glass. Its step scatters from glass to glass by 0.6 to 1.2 V, depending on the layer, so only the mean of many is a prediction. A state's shares are as the DFT code divides it among the atoms, and another division would give other shares.", "zero_of_the_shifts": "The blank only adds HfO₂ to HfO₂, which should shift nothing, yet its vacuum step lies 0.26 ± 0.05 V from that of the stack with no layer, for an unknown cause. So the zero of these shifts is unsure by about that much, and those from the blank were mostly more negative than the measured ones.", "threshold_shift_of_all_cells_V": {"mean": -1.064, "standard_error": 0.081, "cells": 126, "mean_from_the_stack_with_no_layer": -0.791}, "r2SCAN": {"vacuum_step_hafnia_less_silica_eV": 0.062, "slab_gap_eV": 3.2, "highest_filled_state_shares": {"O": 0.75, "Si": 0.01, "Hf": 0.03, "Sr": 0.01, "Pb": 0.2}, "lowest_empty_state_shares": {"O": 0.58, "Si": 0.21, "Hf": 0.0, "Sr": 0.02, "Pb": 0.19}, "threshold_shift_V": -1.414, "largest_force_left_eV_per_angstrom": 0.09, "dopants": {"Pb": {"effective_coordination_number": 2.98, "oxygen_bond_angstrom": 2.296, "share_of_its_oxygens_on_Si": 0.64, "share_of_its_oxygens_on_Hf": 0.36}, "Sr": {"effective_coordination_number": 5.7, "oxygen_bond_angstrom": 2.573, "share_of_its_oxygens_on_Si": 0.55, "share_of_its_oxygens_on_Hf": 0.55}}, "Si_O_Si_bridges": 41, "oxygens_on_one_Si": 13, "O_O_bonds": 0}, "structure_from_the_learned_potentials": {"cell_angstrom": [10.5, 10.5, 29.0], "elements": "O O O O Si O O Si O Si O Si O O O O O Si Si O O Si Si Si O Si O O O Si O O O Si Si O O O Si O Si O O Si O Si O O Si O O O O O Si O O O O O O Si O Si Si O O O Si O O Si O O Hf O O O O O Hf O Hf Hf O O O Hf Hf O Hf Hf O O Hf Hf O O O O O O O O O Hf O O Hf Hf O O O O O O O Hf O O O Hf Hf Hf O Hf Hf O O O Hf O O O Hf O O O Hf O Hf O Hf O Sr O O O Sr Pb Pb O Sr Sr O O Pb O O Pb", "tags": "1110101011001110101010100111111101010000011100000000000110011100111100011122121222121121222221111111221212212122121121211121112222122112211121221111111111111111", "positions_angstrom": [[1.185, 7.893, 12.444], [7.944, 8.184, 9.677], [9.655, 4.129, 10.297], [5.884, 2.443, 5.378], [9.891, 2.555, 10.39], [0.564, 1.267, 5.293], [9.102, 9.433, 11.791], [8.22, 1.629, 8.178], [8.813, 5.892, 8.931], [1.242, 3.727, 12.312], [4.979, 0.571, 7.144], [3.121, 4.092, 7.561], [7.018, 7.646, 12.025], [0.906, 7.44, 9.831], [9.45, 2.036, 17.44], [8.508, 2.124, 5.139], [3.324, 0.305, 11.885], [9.2, 8.319, 5.755], [1.921, 8.393, 8.944], [8.0, 7.351, 5.149], [5.068, 0.303, 9.818], [5.835, 0.018, 8.397], [6.175, 6.361, 11.486], [1.862, 1.843, 8.655], [3.276, 1.653, 5.509], [4.777, 7.629, 8.881], [8.515, 1.916, 9.765], [3.297, 4.839, 8.973], [1.271, 3.507, 13.876], [0.705, 6.853, 11.372], [0.988, 5.287, 11.75], [3.374, 7.967, 9.58], [7.012, 6.582, 7.426], [8.758, 5.408, 10.434], [3.934, 6.487, 6.048], [2.121, 9.919, 9.701], [9.583, 1.3, 7.375], [5.411, 6.386, 5.354], [4.66, 1.943, 6.328], [0.157, 7.94, 5.106], [6.974, 6.236, 5.825], [8.549, 4.036, 15.79], [3.144, 1.766, 9.611], [3.474, 0.294, 10.32], [1.915, 0.639, 7.564], [9.534, 1.0, 5.772], [1.792, 3.168, 7.693], [2.84, 7.321, 5.189], [8.152, 7.243, 8.387], [7.395, 0.229, 7.99], [2.162, 9.77, 5.303], [4.149, 7.168, 7.49], [7.429, 4.682, 5.507], [3.195, 5.057, 6.273], [1.643, 8.293, 5.686], [2.675, 3.275, 11.759], [5.5, 6.691, 10.03], [9.048, 9.944, 5.504], [7.467, 2.858, 7.42], [7.314, 5.213, 11.12], [3.613, 5.296, 14.93], [8.352, 8.203, 11.257], [4.41, 3.12, 7.417], [1.981, 0.748, 5.918], [5.074, 5.098, 14.17], [0.54, 1.825, 9.554], [5.712, 8.877, 8.443], [5.331, 3.5, 14.062], [7.337, 3.072, 5.812], [9.196, 7.953, 7.358], [1.437, 8.235, 7.283], [9.655, 3.585, 16.897], [4.438, 5.739, 19.712], [0.582, 8.654, 20.256], [2.215, 0.586, 23.466], [0.463, 6.984, 23.89], [5.874, 4.54, 17.567], [2.218, 9.832, 21.882], [7.941, 0.597, 19.64], [5.716, 9.84, 21.878], [9.214, 0.587, 23.464], [5.716, 7.313, 22.079], [9.188, 9.388, 19.65], [5.715, 0.59, 23.462], [3.875, 3.328, 20.207], [1.879, 10.409, 14.356], [5.715, 2.063, 22.072], [4.262, 5.823, 16.862], [7.466, 8.426, 22.362], [7.466, 4.544, 23.835], [5.715, 5.839, 23.467], [0.467, 3.172, 22.364], [3.966, 4.543, 23.838], [0.184, 3.416, 20.263], [5.72, 7.416, 19.649], [9.312, 2.163, 19.49], [5.824, 9.605, 18.339], [2.555, 6.398, 17.888], [0.772, 5.911, 19.66], [3.707, 8.035, 15.909], [0.465, 4.542, 23.835], [9.216, 7.308, 22.069], [3.303, 3.984, 17.789], [7.468, 6.986, 23.889], [7.285, 8.638, 20.299], [7.466, 3.176, 22.361], [2.215, 7.305, 22.076], [10.008, 9.343, 17.856], [3.964, 8.424, 22.366], [9.277, 5.399, 19.934], [7.466, 9.794, 23.837], [0.464, 9.792, 23.832], [7.668, 3.283, 20.273], [2.215, 2.055, 22.074], [3.893, 0.638, 16.78], [4.142, 8.426, 20.271], [3.963, 6.985, 23.894], [5.851, 4.112, 19.592], [9.216, 2.058, 22.074], [7.122, 5.809, 19.764], [3.852, 0.514, 19.769], [2.593, 4.95, 19.497], [3.965, 3.176, 22.364], [4.05, 9.208, 17.427], [6.002, 5.851, 15.244], [1.871, 10.35, 19.831], [2.215, 5.836, 23.467], [5.715, 4.591, 21.88], [3.965, 1.735, 23.89], [3.967, 9.793, 23.839], [3.681, 2.019, 18.318], [7.464, 1.737, 23.887], [9.213, 9.836, 21.879], [10.471, 0.6, 19.994], [5.945, 0.246, 19.873], [9.216, 4.585, 21.878], [0.465, 1.733, 23.893], [0.675, 3.826, 16.514], [0.667, 7.505, 18.237], [10.337, 6.78, 16.645], [9.215, 5.838, 23.461], [5.73, 2.076, 18.863], [0.466, 8.421, 22.361], [2.218, 4.584, 21.883], [3.274, 2.003, 13.927], [9.112, 4.374, 18.255], [1.82, 1.447, 18.528], [5.409, 7.282, 17.681], [7.866, 6.325, 16.871], [6.617, 2.925, 16.065], [1.077, 5.517, 15.143], [5.161, 5.781, 12.601], [0.791, 0.437, 16.571], [0.744, 10.356, 12.208], [9.428, 6.722, 11.324], [9.21, 7.244, 19.09], [4.395, 3.719, 10.47], [0.034, 2.531, 11.888], [2.162, 9.182, 18.163], [3.185, 8.703, 13.817]]}, "structure_after_r2SCAN": {"cell_angstrom": [10.5, 10.5, 29.0], "elements": "O O O O Si O O Si O Si O Si O O O O O Si Si O O Si Si Si O Si O O O Si O O O Si Si O O O Si O Si O O Si O Si O O Si O O O O O Si O O O O O O Si O Si Si O O O Si O O Si O O Hf O O O O O Hf O Hf Hf O O O Hf Hf O Hf Hf O O Hf Hf O O O O O O O O O Hf O O Hf Hf O O O O O O O Hf O O O Hf Hf Hf O Hf Hf O O O Hf O O O Hf O O O Hf O Hf O Hf O Sr O O O Sr Pb Pb O Sr Sr O O Pb O O Pb", "tags": "1110101011001110101010100111111101010000011100000000000110011100111100011122121222121121222221111111221212212122121121211121112222122112211121221111111111111111", "positions_angstrom": [[1.186, 7.965, 12.384], [7.979, 8.227, 9.646], [9.636, 4.146, 10.302], [5.884, 2.443, 5.378], [9.9, 2.579, 10.41], [0.564, 1.267, 5.293], [9.119, 9.514, 11.753], [8.22, 1.629, 8.178], [8.801, 5.899, 8.945], [1.267, 3.763, 12.336], [4.979, 0.571, 7.144], [3.121, 4.092, 7.561], [7.041, 7.731, 11.978], [0.906, 7.433, 9.795], [9.479, 2.628, 17.31], [8.508, 2.124, 5.139], [3.362, 0.347, 11.865], [9.2, 8.319, 5.755], [1.938, 8.387, 8.947], [8.0, 7.351, 5.149], [5.095, 0.317, 9.816], [5.835, 0.018, 8.397], [6.197, 6.449, 11.446], [1.862, 1.843, 8.655], [3.276, 1.653, 5.509], [4.783, 7.636, 8.87], [8.535, 1.925, 9.758], [3.306, 4.854, 8.958], [1.375, 3.567, 13.895], [0.715, 6.888, 11.357], [0.987, 5.321, 11.739], [3.382, 7.931, 9.589], [7.012, 6.582, 7.426], [8.765, 5.44, 10.46], [3.934, 6.487, 6.048], [2.162, 9.916, 9.673], [9.583, 1.3, 7.375], [5.411, 6.386, 5.354], [4.66, 1.943, 6.328], [0.157, 7.94, 5.106], [6.974, 6.236, 5.825], [8.676, 4.605, 15.608], [3.166, 1.77, 9.576], [3.495, 0.312, 10.305], [1.915, 0.639, 7.564], [9.534, 1.0, 5.772], [1.792, 3.168, 7.693], [2.84, 7.321, 5.189], [8.152, 7.243, 8.387], [7.395, 0.229, 7.99], [2.162, 9.77, 5.303], [4.149, 7.168, 7.49], [7.429, 4.682, 5.507], [3.195, 5.057, 6.273], [1.643, 8.293, 5.686], [2.652, 3.294, 11.684], [5.573, 6.711, 9.958], [9.048, 9.944, 5.504], [7.467, 2.858, 7.42], [7.323, 5.268, 11.153], [3.597, 5.897, 14.862], [8.389, 8.268, 11.226], [4.41, 3.12, 7.417], [1.981, 0.748, 5.918], [5.011, 5.475, 14.125], [0.555, 1.845, 9.576], [5.701, 8.886, 8.412], [5.201, 3.87, 14.139], [7.337, 3.072, 5.812], [9.196, 7.953, 7.358], [1.437, 8.235, 7.283], [9.731, 4.161, 16.763], [4.595, 6.389, 19.491], [0.727, 9.295, 20.053], [2.369, 1.265, 23.274], [0.616, 7.664, 23.698], [6.035, 5.168, 17.412], [2.372, 10.512, 21.69], [8.078, 1.239, 19.492], [5.87, 10.519, 21.686], [9.368, 1.266, 23.272], [5.869, 7.992, 21.887], [9.328, 10.018, 19.444], [5.869, 1.269, 23.271], [4.018, 3.979, 20.019], [1.947, 10.568, 14.321], [5.869, 2.742, 21.881], [4.404, 6.472, 16.755], [7.62, 9.106, 22.17], [7.62, 5.223, 23.643], [5.869, 6.518, 23.275], [0.62, 3.851, 22.172], [4.12, 5.223, 23.647], [0.336, 4.067, 20.072], [5.887, 8.047, 19.474], [9.444, 2.791, 19.366], [5.974, 10.292, 18.124], [2.714, 7.082, 17.772], [0.896, 6.556, 19.46], [3.937, 8.598, 15.818], [0.619, 5.221, 23.643], [9.37, 7.987, 21.877], [3.424, 4.645, 17.627], [7.622, 7.666, 23.697], [7.434, 9.288, 20.102], [7.62, 3.856, 22.169], [2.369, 7.984, 21.884], [10.118, 9.964, 17.638], [4.118, 9.104, 22.174], [9.405, 6.052, 19.743], [7.619, 10.474, 23.645], [0.618, 10.471, 23.641], [7.813, 3.942, 20.094], [2.369, 2.734, 21.882], [4.013, 1.289, 16.554], [4.306, 9.112, 20.044], [4.117, 7.664, 23.702], [5.998, 4.756, 19.427], [9.37, 2.737, 21.883], [7.269, 6.456, 19.593], [3.992, 1.182, 19.57], [2.719, 5.614, 19.34], [4.118, 3.855, 22.172], [4.193, 9.872, 17.279], [6.038, 6.302, 15.042], [2.019, 10.988, 19.638], [2.369, 6.515, 23.276], [5.868, 5.27, 21.688], [4.118, 2.414, 23.698], [4.12, 10.473, 23.647], [3.801, 2.686, 18.139], [7.618, 2.416, 23.696], [9.367, 10.515, 21.687], [10.622, 1.227, 19.787], [6.08, 0.897, 19.686], [9.37, 5.264, 21.686], [0.619, 2.413, 23.701], [0.775, 4.347, 16.453], [0.814, 8.136, 18.027], [10.558, 7.356, 16.414], [9.369, 6.517, 23.27], [5.874, 2.729, 18.655], [0.62, 9.101, 22.169], [2.371, 5.263, 21.691], [3.416, 2.104, 13.995], [9.206, 5.018, 18.071], [1.963, 2.08, 18.322], [5.649, 7.905, 17.506], [7.986, 6.903, 16.67], [6.734, 3.448, 16.036], [1.082, 5.901, 14.953], [5.082, 5.948, 12.482], [0.855, 1.08, 16.404], [0.776, 10.42, 12.242], [9.437, 6.776, 11.31], [9.347, 7.879, 18.858], [4.394, 3.768, 10.488], [0.034, 2.575, 11.913], [2.286, 9.839, 17.955], [3.253, 8.86, 13.746]]}, "run_times": ["melt and quench of 2 cells with the learned potential PET-MAD, 64 runs (160 atoms): 3,573 to 6,079 s each on 4 vCPUs (AMD EPYC, Intel Xeon).", "r²SCAN relaxation, 128 runs (160 atoms): 104 to 586 s each on 16 vCPUs (AMD EPYC, Intel Xeon).", "HSE06 single point, 4 runs (160 atoms): 405 to 635 s each on 16 vCPUs (AMD EPYC)."]}